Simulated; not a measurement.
{"formula": "MgInBr3", "space_group": "Pnma", "property": "electronic permittivity and Born charges", "method": {"name": "HSE06 perturbation theory, with the ions held, on the structure from r²SCAN+rVV10", "program": "dft", "known_error": "In our tests of HSE06 on 19 crystals without moments, the electronic permittivity was typically 2% from the measured one, and at worst 35% too low."}, "notes": ["The indices and the reflectance, at normal incidence, hold well below the gap and above the vibrations, and the polarisability is by Clausius and Mossotti's relation. A single permittivity is a mean over directions, and the single index and the reflectance follow from the mean electronic permittivity. The principal indices are listed lowest first, and the birefringence is their spread.", "Tensors have x along a and y in the plane of a and b, and a Born tensor is that of the atom at its site's listed position, with a row for each direction of the field. An element's sites are numbered in the structure's order.", "The structure's stability wasn't tested in HSE06.", "The remaining notes are on the crystal's structure and ground state.", "The gap of a halide in r²SCAN+rVV10 is typically 25 to 35% too narrow, by our tests."], "caution": "Some of these results are doubtful; see the notes after them.", "structure": {"cell": {"a": 9.415, "b": 3.926, "c": 15.235}, "sites": [["Mg", "4c", 0.1612, 0.25, 0.0553], ["In", "4c", 0.4666, 0.25, 0.8248], ["Br", "4c", 0.0241, 0.25, 0.8982], ["Br", "4c", 0.1725, 0.25, 0.4977], ["Br", "4c", 0.2752, 0.25, 0.2108]], "relaxed_in": "r²SCAN+rVV10", "starting_structure": "a measured one from the Crystallography Open Database"}, "values": {"electronic_permittivity": 4.41, "refractive_index": 2.1, "principal_refractive_indices": [2.068, 2.114, 2.12], "birefringence": 0.052, "reflectance_below_the_gap": 0.126, "electronic_polarisability_Å3_per_formula_unit": 17.9, "electronic_permittivity_tensor": [[4.49, 0, 0], [0, 4.47, 0], [0, 0, 4.28]], "born_charges_e": [{"site": "Mg", "mean": 2.28, "tensor": [[2.29, 0, 0.21], [0, 2.43, 0], [0.12, 0, 2.12]]}, {"site": "In", "mean": 2.18, "tensor": [[2.49, 0, 0.24], [0, 1.89, 0], [0.2, 0, 2.15]]}, {"site": "Br1", "mean": -1.29, "tensor": [[-1.22, 0, -0.22], [0, -1.17, 0], [-0.15, 0, -1.47]]}, {"site": "Br2", "mean": -1.47, "tensor": [[-1.37, 0, -0.18], [0, -1.54, 0], [-0.11, 0, -1.51]]}, {"site": "Br3", "mean": -1.7, "tensor": [[-2.18, 0, 0.4], [0, -1.61, 0], [0.29, 0, -1.3]]}]}, "ground_state": {"method": "r²SCAN+rVV10", "program": "dft", "energy_above_hull_meV_per_atom": 4, "magnetic_order": "none"}, "notes_on_the_results": {"notes": ["Those differ slightly, which adds to the error of any difference between the runs, and can by itself fail a check.", "The field's k-mesh was a little too coarse. So HSE06's response is corrected by two thirds of the change that r²SCAN shows from that mesh to a converged one, since HSE06's electronic permittivity changed by about that share in our tests. Uncorrected, the mean electronic permittivity is 4.32."]}, "run_times": {"this_property": ["HSE06 single point (20 atoms, 8 k-points): 14 s on 16 vCPUs (AMD EPYC).", "HSE06 DFPT permittivity and Born charges with their ground state (20 atoms, 8 k-points): 12 min on 32 vCPUs (AMD EPYC).", "r²SCAN DFPT permittivity and Born charges with their ground state (20 atoms, 8 k-points): 65 s on 16 vCPUs (AMD EPYC).", "r²SCAN DFPT permittivity and Born charges with their ground state (20 atoms, 36 k-points, further k-points of its own for the field's response): 47 s on 16 vCPUs (AMD EPYC).", "Together these used 6.7 vCPU-hours."]}}